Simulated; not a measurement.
{"title": "Selective deposition: the packing of a layer of PhSH [benzenethiol] on bare Mo(110)", "series": [{"series": "Selective deposition: a layer of PhSH [benzenethiol] on each surface", "what_changes": "the surface"}, {"series": "Selective deposition: a layer of each inhibitor on bare Mo(110)", "what_changes": "the inhibitor"}], "layer": "a layer of C₆H₅S from PhSH, held by C–Mo and S–Mo bonds", "equation": "PhSH → C₆H₅S* + ½ H₂", "notation": "A star marks what is bound to the surface.", "method": {"slab": "The slab was cut from the bulk crystal, with 4 atomic layers. The lowest 2 are held at the bulk's places. Its pattern was then repeated in a wider cell. For this record DFT relaxed all but the 44 held atoms of the slab's 88 (Mo₈₈), in a periodic cell of 12.96 by 13.34 Å at 117° (1.54 nm²) that is 27.5 Å high.", "dft": "Plane-wave PAW DFT, with a cutoff of 510 eV (around which the plane waves fade out), a 2×2 mesh of k-points shifted from Γ by 0.5 and 0.5 of a step, Gaussian smearing of 0.2 eV and a dipole correction. Each gas is one molecule in a box, at the same cutoff. Structures were converged on r²SCAN+rVV10's own forces, nearly always to 0.04 eV/Å, and to 0.1 unless a doubt says otherwise, by our optimiser, in which a learned potential only chooses the next point. Each energy is then a single point with a search for lower electronic states, magnetic ones included. The values in optB88-vdW, rev-vdW-DF2 and RPBE are such single points on r²SCAN+rVV10's structures, and not those methods' own minima or saddles. RPBE has no dispersion term, so can put a state that dispersion binds, as it does a large adsorbed molecule, far too high.", "form": "Its form is the product of a first reaction on the clean face: scission of its S–H bond. Our rule on r²SCAN+rVV10's rates picked it as the likeliest to last, of the forms that were calculated. The hydrogen that it leaves on the face is taken to go as H₂, with no barrier calculated. The fragment may well go on to lose more, which this layer leaves out.", "search": "Molecules were added one at a time, from 405 starts in all, which the potential PET-MAD (PET-MAD-S 1.6, learned from r²SCAN without spin), with D3(BJ) added, relaxed and ranked. The molecules could change their sites, and evenly spaced starts were tried too. The best were also annealed from 450 K with a second learned potential. At each listed coverage DFT took a few steps from the best few of each search, and relaxed the lowest. A lower packing may exist."}, "known_errors": ["This method's transition states missed our check against measurements: r²SCAN+rVV10 put 18 of 19, mostly of small molecules on silicon and metals, lower against the gas than experiments do, and was off by 0.38 eV on average (76% of their mean size, or 3.7 decades in a rate at 250 °C), and rev-vdW-DF2 by 0.30 eV (59%). A second check judged r²SCAN+rVV10's mean errors by pass marks that we fixed beforehand. Its measurements are mostly of small molecules, and its desorptions mostly of weakly bound ones, near 200 K. The 55 free-energy barriers to desorption from metals were 22% off, mostly too high, which passes, but is no better than guessing one value for all (rev-vdW-DF2 was 30% off, mostly too low, and misses). Without Au and Ag r²SCAN+rVV10's error is 32%, which would miss. The 31 on bare oxides and graphite were 18% off, which passes (rev-vdW-DF2 was 29% off, and misses). The 20 prefactors of desorption were 1.5 decades off, mostly too high, which only just passes, but is no better than guessing one value for all. The 16 free-energy barriers to a first reaction on metals were 26% off, mostly too low, which misses (rev-vdW-DF2 was 26% off, mostly too low, and misses). The 14 free-energy barriers to a layer's decomposition on metals were 51% off, mostly too high, which misses, and is no better than guessing one value for all (rev-vdW-DF2 was 50% off, and misses). The worst was four times too high, in a perfect layer that left its fragments no free site, and 3 more layers gave no value. The 10 chances that a precursor reacts at a collision were 4.2 decades off, too high in 8, which misses, and is no better than guessing one value for all (rev-vdW-DF2 was 4.0 decades off, too high in 8, and misses). About half of those references are our estimates from the dose that saturates a face, whereas the calculation is for its best site. The 12 chances that H₂ or CH₄ reacts at a collision with a metal were 1.6 decades off, too high in 12, which passes (rev-vdW-DF2 was 1.0 decades off, too high in 10, and passes). The 43 full layers' densities were 27% off, which misses. On metals the outcome was right for 42 of 43 molecules that react on heating, and 18 of 27 that leave whole, which misses. Another 5 of its slowest cases hadn't ended. No rate was checked for a precursor of Mo, Ru or Hf, on a native oxide, or for any precursor on a layer.", "Of 30 random early layers that were searched again, twice as hard and from another seed, 28 (nine on conductors) were compared in r²SCAN+rVV10, as the other two had since been given another form. The full layer's count changed in 10 (36%), by one molecule in seven and by two in three, so its density is rough. At the same coverage the mean energy of adding moved by 0.05 eV on average (4% of its mean size), either way. The first molecule's moved by over 0.1 eV in five, and by 0.69 eV (32%) at most.", "Every molecule takes one form, that of the first on the clean face, and counts only if it lies about as close to the face as that. Later reactions, such as further bonds to the face or cross-links, are left out, as are the barriers to adding each molecule. The cell holds a whole number of molecules, so the density comes in steps of 0.65 per nm². A real layer has disorder and gaps that so small a cell can't show.", "Energies are electronic ones, extrapolated to no smearing, with no zero-point, thermal or entropy terms and no spin–orbit coupling. They hold for this slab and coverage, and the slab's size wasn't varied for this case.", "These are calculated steps on ideal slabs, and no forecast of whether or where a film grows, even where the methods agree. A rule that we built on such steps called 22 of 50 published cases of selective deposition rightly (44%), where always saying “no selectivity” gets 25."], "coverages": {"about": "An energy of adding is the equation's, for each molecule that was added since the row before, and is negative where that is favourable. Heights are those of each molecule's top atom above the clean face's four highest heavy atoms. The hidden share and the widest opening (a circle's diameter) are of the molecules' van der Waals spheres, seen from straight above. The spacing is the mean distance to the nearest molecule's foot. Charges are Bader's, for each molecule's largest fragment. All but the energies are r²SCAN+rVV10's.", "in_order": [{"molecules": 0, "per_nm2": 0.0, "dipole_e_Å": 0.1, "work_function_eV": 4.76}, {"molecules": 1, "per_nm2": 0.7, "energy_of_adding_eV": {"r²SCAN+rVV10": -4.97, "rev-vdW-DF2": -4.62, "optB88-vdW": -4.33, "RPBE": -2.66}, "bonds_to_the_face": {"S–Mo": {"for_each_molecule": 3.0, "mean_Å": 2.51}, "C–Mo": {"for_each_molecule": 10.0, "mean_Å": 2.47}}, "heights_Å": [2.8], "spacing_Å": 13.0, "hidden_share": 0.27, "widest_opening_Å": 8.1, "charge_e": -1.52, "dipole_e_Å": 0.51, "work_function_eV": 4.27}, {"molecules": 2, "per_nm2": 1.3, "bonds_to_the_face": {"S–Mo": {"for_each_molecule": 3.0, "mean_Å": 2.52}, "C–Mo": {"for_each_molecule": 10.0, "mean_Å": 2.47}}, "heights_Å": [2.8, 2.8], "spacing_Å": 6.7, "hidden_share": 0.53, "widest_opening_Å": 5.7, "charge_e": -1.57, "dipole_e_Å": 0.82, "work_function_eV": 3.9}, {"molecules": 3, "per_nm2": 2.0, "is": "the full layer", "bonds_to_the_face": {"S–Mo": {"for_each_molecule": 3.0, "mean_Å": 2.56}, "C–Mo": {"for_each_molecule": 9.3, "mean_Å": 2.45}}, "heights_Å": [2.8, 2.8, 2.9], "spacing_Å": 6.9, "hidden_share": 0.8, "widest_opening_Å": 1.9, "charge_e": -1.63, "dipole_e_Å": 0.96, "work_function_eV": 3.71}, {"molecules": 4, "per_nm2": 2.6, "is": "one more than the full layer", "bonds_to_the_face": {"S–Mo": {"for_each_molecule": 3.0, "mean_Å": 2.56}, "C–Mo": {"for_each_molecule": 7.5, "mean_Å": 2.43}}, "heights_Å": [2.8, 2.9, 3.0, 7.4], "spacing_Å": 4.9, "hidden_share": 0.87, "widest_opening_Å": 2.3, "charge_e": -1.35, "dipole_e_Å": 1.31, "work_function_eV": 3.3}]}, "full_layer": {"criterion": "By our own criterion the layer is full once further molecules would each gain over 2.0 eV less than the first, on average. That is, roughly and within bounds of our own, how much more weakly a molecule could bind and still be taken up and stay at 200 °C.", "molecules": 3, "per_nm2": 2.0, "count_by_each_method_among_the_listed_coverages": {"r²SCAN+rVV10": 3, "rev-vdW-DF2": 3, "optB88-vdW": 3, "RPBE": 3}}, "values": [{"quantity": "the energy of adding the first molecule", "eV": {"r²SCAN+rVV10": -4.97, "rev-vdW-DF2": -4.62, "optB88-vdW": -4.33, "RPBE": -2.66}, "agreement": "The slab's 3 methods with dispersion agree on the sign, and span 0.64 eV, or 13% of r²SCAN+rVV10's value. RPBE, without dispersion, has the same sign as r²SCAN+rVV10."}, {"quantity": "the mean energy of adding a molecule, up to the full layer", "eV": {"r²SCAN+rVV10": -4.86, "rev-vdW-DF2": -4.51, "optB88-vdW": -4.24, "RPBE": -2.49}, "agreement": "The slab's 3 methods with dispersion agree on the sign, and span 0.62 eV, or 13% of r²SCAN+rVV10's value. RPBE, without dispersion, has the same sign as r²SCAN+rVV10."}], "notes": ["On a 3×3 mesh of k-points, r²SCAN+rVV10 moves the first molecule's energy by -0.01 eV (0%).", "On a 3×3 mesh of k-points, r²SCAN+rVV10 moves the full layer's mean energy by +0.00 eV (0%)."], "structure": {"about": "The full layer as r²SCAN+rVV10 relaxed it, in Å, without the hydrogens on carbon. The vacuum lies along +z.", "cell_in_the_plane": [[12.96, 0.0], [-6.1, 11.86]], "molecules": ["S 7.68 5.83 14.53; C 8.93 7.11 14.80; C 10.34 6.75 14.74; C 11.34 7.77 14.86; C 10.91 9.15 14.63; C 9.52 9.52 14.91; C 8.54 8.50 14.87", "S 3.66 1.48 14.59; C 3.03 3.17 14.77; C 1.61 3.45 14.60; C 1.11 4.80 14.86; C 2.05 5.87 14.90; C 3.48 5.64 14.91; C 3.95 4.27 14.70", "S 4.77 9.59 14.58; C 4.15 11.28 14.77; C 2.73 11.56 14.58; C 2.23 12.90 14.87; C 3.17 13.97 14.93; C 4.60 13.74 14.92; C 5.07 12.37 14.70"], "atoms_of_the_face_that_they_are_bonded_to": "Mo 6.11 6.47 12.63; Mo 4.20 11.36 12.63; Mo 3.77 8.59 12.60; Mo 3.48 5.97 12.74; Mo 8.02 1.61 12.71; Mo 1.48 10.73 12.60; Mo 0.82 5.38 12.68; Mo 5.32 1.11 12.67; Mo -1.10 10.26 12.62; Mo -1.50 7.56 12.67; Mo 3.07 3.25 12.63; Mo 2.62 0.49 12.61; Mo -3.82 9.72 12.71; Mo 8.78 7.03 12.65; Mo 8.36 4.29 12.64; Mo 0.39 2.68 12.59; Mo 6.45 9.23 12.63; Mo 10.71 2.22 12.74"}, "run_times": ["search for a layer's packing with the learned potential PET-MAD and D3(BJ), 6 runs (100 to 160 atoms): 296 to 595 s each on 32 vCPUs (AMD EPYC, Intel Xeon).", "r²SCAN+rVV10 relaxation, with the learned potential PET-MAD choosing the steps, 3 runs (88 to 112 atoms): 139 to 244 s each on 16 vCPUs (AMD EPYC, Intel Xeon).", "r²SCAN+rVV10 single point, with a search for lower electronic states, 8 runs (88 to 148 atoms): 832 to 3,498 s each on 16 vCPUs (AMD EPYC, Intel Xeon).", "anneals by molecular dynamics, and relaxations with a learned potential, and not DFT, 5 runs (100 to 148 atoms): 123 to 148 s each on one shared H100.", "r²SCAN+rVV10 start of a relaxation, with the learned potential PET-MAD choosing the steps, 25 runs (100 to 148 atoms): 177 to 908 s each on 16 vCPUs (AMD EPYC, Intel Xeon).", "r²SCAN+rVV10 relaxation of a molecule in the DFT code, with the learned potential PET-MAD choosing the steps, 2 runs (2 to 13 atoms): 13 to 22 s each on 8 vCPUs (AMD EPYC).", "r²SCAN+rVV10 single point of a molecule in the DFT code, with a search for lower electronic states, 2 runs (2 to 13 atoms): 14 to 30 s each on 8 vCPUs (AMD EPYC).", "search for a layer's weakest molecule with the learned potential PET-MAD and D3(BJ) (124 atoms): 32 s on 16 vCPUs (Intel Xeon).", "rev-vdW-DF2 single point, with a search for lower electronic states, 6 runs (88 to 136 atoms): 537 to 1,963 s each on 16 vCPUs (AMD EPYC, Intel Xeon).", "optB88-vdW single point, with a search for lower electronic states, 6 runs (88 to 136 atoms): 440 to 1,564 s each on 16 vCPUs (AMD EPYC, Intel Xeon).", "RPBE single point, with a search for lower electronic states, 6 runs (88 to 136 atoms): 514 to 2,005 s each on 16 vCPUs (AMD EPYC, Intel Xeon).", "rev-vdW-DF2 single point of a molecule in the DFT code, with a search for lower electronic states, 2 runs (2 to 13 atoms): 14 to 27 s each on 8 vCPUs (AMD EPYC).", "optB88-vdW single point of a molecule in the DFT code, with a search for lower electronic states, 2 runs (2 to 13 atoms): 14 to 19 s each on 8 vCPUs (AMD EPYC).", "RPBE single point of a molecule in the DFT code, with a search for lower electronic states, 2 runs (2 to 13 atoms): 7 to 9 s each on 8 vCPUs (AMD EPYC).", "r²SCAN+rVV10 single point, with a search for lower electronic states, 3 runs (88 to 124 atoms): 604 to 1,171 s each on 32 vCPUs (AMD EPYC)."]}